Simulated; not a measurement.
{"formula": "Sn2TeSe", "space_group": "Pmc2_1", "property": "Bader charges", "method": {"name": "r²SCAN+rVV10, with Bader's analysis of the density", "program": "our DFT code", "known_error": "In our tests on over 100 crystals, our DFT code's and VASP's mean charges of an element differed by 0.01 e in the median, and by about 0.3 e at most, in perchlorates, where our DFT code's match a calculation with all the electrons."}, "notes": ["Sites are numbered by element in the order of the structure's list, and are given only where an element's atoms differ by 0.05 e or more.", "A Bader charge is not an oxidation state: in a salt it's usually smaller, and in an alloy it also counts how the atoms share the space.", "Our own script averages the atoms' charges, and gives any maximum of the density on a bond between two like atoms of a non-metal or metalloid to those atoms.", "The values leave out spin–orbit coupling.", "The remaining notes are on the crystal's structure and ground state.", "Without spin–orbit coupling, a narrow gap in r²SCAN+rVV10 of a compound of Sb, Te, Hg or Tl can be too wide as well as too narrow."], "structure": {"cell": {"a": 4.263, "b": 4.725, "c": 11.865}, "sites": [["Sn", "2a", 0, 0.1106, 0], ["Sn", "2b", 0.5, 0.3228, 0.2365], ["Te", "2a", 0, 0.2458, 0.7535], ["Se", "2b", 0.5, 0.2617, 0.4652]], "relaxed_in": "r²SCAN+rVV10", "starting_structure": "a calculated one from the Open Quantum Materials Database"}, "values": {"mean_charges_e": {"Sn": 0.76, "Te": -0.66, "Se": -0.86}, "charges_of_unlike_sites_e": {"Sn1": 0.8, "Sn2": 0.72}, "mean_basin_volumes_Å3": {"Sn": 25.7, "Te": 36.3, "Se": 31.7}}, "ground_state": {"method": "r²SCAN+rVV10", "program": "our DFT code", "energy_above_hull_meV_per_atom": 21, "magnetic_order": "none"}, "run_times": {"this_property": ["Our DFT code, r²SCAN+rVV10 single point with Bader charges (8 atoms, 168 k-points): 35 s on 4 vCPUs (AMD EPYC)."]}}